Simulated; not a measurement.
{"formula": "RbMn3FeO8", "space_group": "Cm", "property": "magnetic ground state among collinear orders", "method": {"name": "r²SCAN+U (U = 1.7 eV on Mn and 2.5 eV on Fe)", "program": "dft", "known_error": "On oxides and halides with a U in our tests, it told rightly whether a magnet has a net moment or is an antiferromagnet in 158 of 184, missed measured ordered moments by 0.3 μB on average, and gave an order to 10 of 11 that really have none. Its competing phases and elements may have used any of our builds. Put on one zero, their energies agreed within 0.13 meV per atom in nine of ten, but about one magnetic run in fifty ended in another state."}, "notes": ["The moments are spins alone, and a site's is that within a sphere whose radius is about 0.4 of its atom's shortest bond.", "A label such as Mn1 counts that element's sites, in the structure's order.", "In our tests on oxides, the gap in r²SCAN with a U missed measured ones by 0.5 eV on average, and was about as often too wide as too narrow."], "caution": "Some of these results are doubtful; see the notes after them.", "structure": {"cell": {"a": 13.908, "b": 2.924, "c": 9.908, "beta": 134.79}, "sites": [["Rb", "2a", 0, 0, 0], ["Mn", "2a", 0.1512, 0, 0.8131], ["Mn", "2a", 0.3341, 0, 0.4823], ["Mn", "2a", 0.6691, 0, 0.5172], ["Fe", "2a", 0.8487, 0, 0.185], ["O", "2a", 0.0494, 0, 0.3821], ["O", "2a", 0.299, 0, 0.6429], ["O", "2a", 0.3243, 0, 0.2902], ["O", "2a", 0.3366, 0, 0.0323], ["O", "2a", 0.6425, 0, 0.9278], ["O", "2a", 0.6631, 0, 0.7003], ["O", "2a", 0.7042, 0, 0.3624], ["O", "2a", 0.9546, 0, 0.6126]], "relaxed_in": "r²SCAN+U (U = 1.7 eV on Mn and 2.5 eV on Fe)", "starting_structure": "a guess, made by putting other elements into another crystal's structure, and relaxing or resizing it with learned potentials"}, "values": {"magnetic_order": "antiferromagnetic", "kind_of_order_is_decided_in_this_method": true, "net_moment_μB_per_formula_unit": 0.0, "site_moments_μB": {"Mn1": [2.59, -2.59], "Mn2": [2.5, -2.5], "Mn3": [2.58, -2.58], "Fe": [3.93, -3.93], "O1": [0.06, -0.06], "O2": [0.07, -0.07], "O3": [0.16, -0.16], "O4": [0.22, -0.22], "O5": [0.14, -0.14], "O7": [0.07, -0.07]}, "list_of_orders": [{"order": "the ground state's order (spins opposed in none of the Mn1–Mn1 pairs at 2.93 Å, none of the Mn2–Mn3 pairs at 2.94 Å, all of the Fe–Mn1 pairs at 2.99 Å, all of the Mn1–Mn3 pairs at 3.45 Å, all of the Fe–Mn2 pairs at 3.46 Å and all of the Mn1–Mn2 pairs at 3.46 Å)", "energy_meV_per_magnetic_atom": -36}, {"order": "spins opposed in none of the Mn1–Mn1 pairs at 2.93 Å, all of the Mn2–Mn3 pairs at 2.94 Å, all of the Fe–Mn1 pairs at 2.99 Å, all of the Mn1–Mn3 pairs at 3.45 Å, all of the Fe–Mn2 pairs at 3.46 Å and all of the Mn1–Mn2 pairs at 3.46 Å", "energy_meV_per_magnetic_atom": -34}, {"order": "spins opposed in none of the Mn1–Mn1 pairs at 2.93 Å, none of the Mn2–Mn3 pairs at 2.94 Å, all of the Fe–Mn1 pairs at 2.99 Å, all of the Mn1–Mn3 pairs at 3.45 Å, all of the Fe–Mn2 pairs at 3.46 Å and none of the Mn1–Mn2 pairs at 3.46 Å", "energy_meV_per_magnetic_atom": -32}, {"order": "Fe opposed to Mn (spins opposed in none of the Mn1–Mn1 pairs at 2.93 Å, none of the Mn2–Mn3 pairs at 2.94 Å, all of the Fe–Mn1 pairs at 2.99 Å, none of the Mn1–Mn3 pairs at 3.45 Å, all of the Fe–Mn2 pairs at 3.46 Å and none of the Mn1–Mn2 pairs at 3.46 Å)", "energy_meV_per_magnetic_atom": -30}, {"order": "spins opposed in all of the Mn1–Mn1 pairs at 2.93 Å, half of the Mn2–Mn3 pairs at 2.94 Å, half of the Fe–Mn1 pairs at 2.99 Å, half of the Mn1–Mn3 pairs at 3.45 Å, half of the Fe–Mn2 pairs at 3.46 Å and half of the Mn1–Mn2 pairs at 3.46 Å", "energy_meV_per_magnetic_atom": -8.6}, {"order": "parallel spins", "energy_meV_per_magnetic_atom": 0}]}, "ground_state": {"method": "r²SCAN+U", "program": "dft", "energy_above_hull_meV_per_atom": 0}, "notes_on_the_results": {"notes": ["By their coarse meshes of k-points, the list's energies can be several meV off.", "Spins are parallel out to 2.94 Å, and opposed in all of the Fe–Mn1 pairs at 3.00 Å and in all of the Fe–Mn2 pairs at 3.42 Å. The spins form alternating (001) layers, 2.2 to 2.6 Å apart.", "This is the lowest state found from 36 collinear starts. The list's distances and energies, per Mn or Fe atom, are from rougher runs with fewer k-points, on the structure relaxed from parallel spins. With the two compared states relaxed and with the full k-points, this state lies 41 meV per Mn or Fe atom below parallel spins. The list leaves out further states, from −31 up."]}}